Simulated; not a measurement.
{"material": "anatase TiO₂, as a (001) film at +3% biaxial strain", "wanted": "its permittivity, soft modes and gap, as a capacitor's dielectric", "series": ["anatase TiO₂, as a (001) film under biaxial strain: the strain changes", "anatase TiO₂, as a (hkl) film at +3% biaxial strain: the film's plane changes"], "method": "Plane-wave PAW DFT in VASP 6.6.1 (a patched build, r10), at 0 K and without spin, in a neutral periodic cell, Ti₈O₁₆. It has a cutoff of 600 eV, mostly the GW potentials, a correction for Pulay stress, and 8 k-points, moved a quarter of a step off Γ. The learned potential PET-MAD searched for distortions from 33 shaken starts, and PBEsol relaxed its lowest minimum. Each functional relaxed the atoms and the lattice itself, and went on downhill wherever a vibration at Γ was unstable, alone or with a strain, whose stiffness was taken from the learned potential. So only distortions with this cell's period were tried. The film is a bulk cell with no surfaces, which can stretch and shear out of its plane. Its strain is counted from the stress-free cell's lattice in the same functional, made tetragonal at its own volume, and is positive in tension. Force constants are by central differences: along all 69 directions in PBEsol, and along the soft and polar ones (14 in r²SCAN+rVV10 and 16 in the LDA) in the others, with PBEsol's between the rest. Optical permittivities and Born charges are by perturbation theory, which VASP doesn't have for meta-GGAs. So each permittivity that is labelled r²SCAN+rVV10 has that functional's structure and forces, but PBEsol's optical part and Born charges on that structure. For fields of 1 MV/cm, the atoms are relaxed at fixed strain under the field's forces on their zero-field Born charges, with the symmetry that the field leaves. Gaps are on a finer mesh through Γ. A hybrid's is for the r²SCAN+rVV10 structure, as PBEsol's gap there plus the hybrid's change from it on a coarse mesh. The dielectric-dependent hybrid is PBE0 with its share of exact exchange set to 1 over PBEsol's mean optical permittivity there.", "definitions": "Permittivities are relative and at fixed strain, for one domain with classical ions at 0 K, and have no part from moving walls, hopping defects or carriers. a, b and c are the conventional axes of the ideal anatase structure, as this cell deforms them. Where it shears them, values along a, b and c are along the three perpendicular directions that lie nearest to them. A mean is a third of the trace. A numerical range is for every force constant being 0.1 eV/Å² stiffer or softer, and a permittivity is given as over a value where a direction that carries a dipole is too flat to resolve. The permittivity between two fields is the change in electric displacement over the change in field, each applied to the relaxed cell. An axis's soft mode is the lowest transverse vibration that gives at least a tenth of the ions' permittivity along it, or else the one that gives most. Where several give about a tenth, a slight change in the forces can change which that is. Even with no strain, a film's plane can split equal vibrations, and so their share. A negative frequency is an imaginary one. A polar distortion is one that allows a polarisation which the ions on their ideal sites wouldn't, and may be only a dopant's off-centring. Shifts are from the nearest ideal sites, less the anions' mean shift. Their polarisation has no part from the electrons, and includes that of the atoms that move around a dopant or vacancy, which isn't ferroelectricity. Space groups hold within 0.012 Å, and coordinations are Hoppe's effective ones. A cell's framework is the bonds of the cations on Ti's sites, up to 1.3 times each one's mean length. The cell counts as its phase while it keeps most of the ideal framework's bonds, gains few others, and keeps roughly its shape, so it may be tilted, distorted, or rebuilt around a dopant.", "known_errors": ["Against measurements, where the first method is judged by marks that were set beforehand. In these checks alone, a cell with any polar distortion counts as having a 1/ε of 0, since none of the measured crystals is ferroelectric.", "1/ε of rutile, anatase, SnO₂ and GeO₂ at room temperature, in r²SCAN+rVV10, PBEsol and the LDA: 7 values are off by a mean 27%, 31% and 21%, or with signs −23%, −31% and −19% (mark 20%). That misses.", "1/ε of rutile, titanates and BaZrO₃ under 50 K, in r²SCAN+rVV10, PBEsol and the LDA: 6 values are off by a mean 32%, 49% and 31%, or with signs −27%, −49% and −2.7% (mark 20%). That misses.", "1/ε between undoped oxides or their axes, in r²SCAN+rVV10, PBEsol and the LDA: 20 changes are off by 23%, 24% and 26% of their mean size (mark 50%); the sign is right in 20, 20 and 20 of 20 (mark 80%). That passes. Scored again afterwards, with each polar cell's own permittivity: 20 changes are off by 24%, 26% and 26% of their mean size; the sign is right in 20, 19 and 20 of 20.", "Anatase's soft mode under strain, with no measurement on strained rutile, in r²SCAN+rVV10, PBEsol and the LDA: 3 changes are off by 113%, 121% and 62% of their mean size (mark 50%); the sign is right in 3, 3 and 3 of 3 (mark 100%). That misses.", "SrTiO₃'s permittivity between ±1 MV/cm at room temperature, from a fit that is probably extrapolated, and which of two directions in rutile a field lowers more, in r²SCAN+rVV10, PBEsol and the LDA: 1 value is off by 39%, 54% and 17%, or with signs 39%, 54% and 17% (mark 30%); the sign is right in 1, 1 and 1 of 1 (mark 100%). That misses.", "Undoped oxides' soft modes at room temperature, in r²SCAN+rVV10, PBEsol and the LDA: 11 values are off by a mean 17%, 27% and 15%, or with signs −14%, −27% and −9% (mark 15%). That misses.", "Lattice constants from rutile to RuO₂, IrO₂ and SnO₂, in r²SCAN+rVV10, PBEsol and the LDA: 6 changes are off by 10%, 17% and 16% of their mean size (mark 20%); the sign is right in 6, 6 and 6 of 6 (mark 100%). That passes.", "Undoped oxides' lattice constants at room temperature, in r²SCAN+rVV10, PBEsol and the LDA: 12 values are off by a mean 0.2%, 0.3% and 1.2%, or with signs −0.2%, −0.3% and −1.2% (mark 0.5%). That passes.", "Undoped oxides' optical permittivity, which for the first method is PBEsol's on its structure, in r²SCAN+rVV10, PBEsol and the LDA: 7 values are off by a mean 15%, 16% and 15%, or with signs 15%, 16% and 15% (mark 10%). That misses.", "Undoped oxides' gaps, mostly optical ones, in HSE06, the dielectric-dependent hybrid, r²SCAN+rVV10, PBEsol and the LDA: 18 values are off by a mean 8%, 6%, 29%, 42% and 40%, or with signs −2.6%, 3.0%, −29%, −42% and −40% (mark 10%); 11 changes are off by 38%, 20%, 38%, 48% and 43% of their mean size (mark 50%); the sign is right in 10, 11, 10, 9 and 10 of 11 (mark 80%). That passes.", "A ferroelectric cell's permittivity is that of one frozen domain. So a dopant or strain that makes it more polar can lower it here, and yet raise it at room temperature, by bringing the Curie point nearer. No such permittivity has a check against measurements.", "A finer k-mesh moved a soft mode's force constant by up to 0.1 eV/Å² in rutile, anatase and SrTiO₃, which is about 3% of a permittivity of 100, and 30% of one of 1,000. Equivalent axes can differ by as much. Four cases were repeated whole on finer meshes, which moved their gaps by under 1%.", "In the first 63 repeats in Quantum ESPRESSO, with other potentials, PBEsol's 1/ε differed by a median 3%. Soft crystals differed more: KTaO₃'s permittivity was about 330 here and 2,500 there, and BaO's 109 and 75.", "The learned potential slightly favours polar forms. Of the first 135 cells that were searched again from another seed, two ended lower, by 1 and 4 meV per formula unit. "], "static_permittivity_normal_to_the_film": {"r²SCAN+rVV10": 39.2, "PBEsol": 49.7, "LDA": 27.9}, "static_permittivity_along_a_b_c": {"r²SCAN+rVV10": [91.9, 91.9, 39.2], "PBEsol": [102, 102, 49.7], "LDA": [130, 130, 27.9]}, "mean_static_permittivity": {"r²SCAN+rVV10": 74.3, "PBEsol": 84.8, "LDA": 96.1}, "optical_permittivity_along_a_b_c": {"PBEsol on the r²SCAN+rVV10 structure": [6.71, 6.71, 6.43], "PBEsol": [6.7, 6.7, 6.42], "LDA": [6.91, 6.91, 6.49]}, "normal to the film": {"static_permittivity's_numerical_range": {"r²SCAN+rVV10": [38.4, 40.1], "PBEsol": [47.9, 51.7], "LDA": [27.7, 28.1]}, "permittivity_between_fields_of_±1_MV_per_cm": {"r²SCAN+rVV10": 39.3, "PBEsol": 48.7, "LDA": 28.1}, "polarisation_gained_in_each_field_uC_per_cm2": {"r²SCAN+rVV10": [3.39, 3.39], "PBEsol": [4.23, 4.23], "LDA": [2.4, 2.4]}, "energy_stored_in_each_field_J_per_cm3": {"r²SCAN+rVV10": [1.69, 1.69], "PBEsol": [2.07, 2.07], "LDA": [1.21, 1.21]}}, "soft_mode_along_a_b_c_per_cm": {"r²SCAN+rVV10": [192, 192, 112], "PBEsol": [181, 181, 92], "LDA": [163, 163, 120]}, "its_share_of_the_ions'_permittivity": {"r²SCAN+rVV10": [0.9, 0.9, 0.45], "PBEsol": [0.89, 0.89, 0.56], "LDA": [0.96, 0.96, 0.12]}, "the_cell's_lowest_and_highest_optical_vibration_per_cm": {"PBEsol": [45, 758]}, "gap_eV": {"r²SCAN+rVV10": 2.42, "PBEsol": 2.04, "LDA": 1.86, "HSE06": 3.57, "dielectric-dependent hybrid": 3.39}, "dielectric-dependent_hybrid's_share_of_exact_exchange": 0.151, "space_group": {"r²SCAN+rVV10": "P4_12_12", "PBEsol": "P4_12_12", "LDA": "P4_12_12"}, "a_b_c_A": {"r²SCAN+rVV10": [3.888, 3.888, 9.161], "PBEsol": [3.883, 3.883, 9.171], "LDA": [3.855, 3.855, 9.081]}, "angles_deg": {"r²SCAN+rVV10": [90.0, 90.0, 90.0], "PBEsol": [90.0, 90.0, 90.0], "LDA": [90.0, 90.0, 90.0]}, "volume_per_formula_unit_A3": {"r²SCAN+rVV10": 34.62, "PBEsol": 34.57, "LDA": 33.73}, "mean_polar_shift_of_Ti_along_a_b_c_A": {"r²SCAN+rVV10": [0.0, 0.0, 0.0], "PBEsol": [0.0, 0.0, 0.0], "LDA": [0.0, 0.0, 0.0]}, "as_a_film": {"normal_along_a_b_c": [0.0, 0.0, 1.0], "mean_stress_in_the_plane_GPa": {"r²SCAN+rVV10": 8.4, "PBEsol": 7.8, "LDA": 9.3}, "energy_over_the_stress-free_cell_meV_per_formula_unit": {"r²SCAN+rVV10": 58.4, "PBEsol": 53.4, "LDA": 57.9}}, "what_explains_them_in_r²SCAN+rVV10": {"by_element": {"Ti": {"mean_bond_A": 1.961, "shortest_bond_A": 1.919, "coordination": 5.9, "largest_shift_A": 0.1, "mean_PBEsol_born_charge_along_a_b_c_e": [6.25, 6.25, 5.89]}, "O": {"largest_shift_A": 0.05, "mean_PBEsol_born_charge_along_a_b_c_e": [-3.13, -3.13, -2.94]}}, "framework's_bonds": {"ideal": 48, "lost": 0, "new": 0}, "valence_edge": {"over_the_mean_potential_at_the_oxygen_cores_eV": 122.34, "elements'_shares": {"O": 0.97}}, "conduction_edge": {"over_the_mean_potential_at_the_oxygen_cores_eV": 124.76, "elements'_shares": {"Ti": 0.95, "O": 0.05}}}, "changes": {"from": "anatase TiO₂, as a (001) film at 0% biaxial strain", "1000 over the static permittivity normal to the film": {"r²SCAN+rVV10": -10.5, "PBEsol": -13.7, "LDA": -0.7, "methods_agree_on_the_sign": "yes"}, "1000 over the mean static permittivity": {"r²SCAN+rVV10": -7.4, "PBEsol": -7.4, "LDA": -12.0, "methods_agree_on_the_sign": "yes"}, "the permittivity between fields of ±1 MV/cm normal to the film": {"r²SCAN+rVV10": 11.5, "PBEsol": 19.1, "LDA": 0.7, "methods_agree_on_the_sign": "too close to tell"}, "the gap, in eV": {"r²SCAN+rVV10": -0.13, "PBEsol": -0.1, "LDA": -0.25, "HSE06": -0.12, "dielectric-dependent hybrid": -0.11, "methods_agree_on_the_sign": "yes"}}, "r²SCAN+rVV10_structure": {"cell_A": [[3.888, 3.888, 0.0], [3.888, -3.888, 0.0], [0.0, 0.0, -9.161]], "fractional_positions": {"Ti": "0.0187 0.5000 0.5000; 0.5187 0.0000 0.5000; 0.2500 0.2313 0.2500; 0.9813 0.0000 0.0000; 0.2500 0.7687 0.7500; 0.7500 0.2687 0.7500; 0.7500 0.7313 0.2500; 0.4813 0.5000 0.0000", "O": "0.9997 0.4954 0.2872; 0.9997 0.5046 0.7128; 0.0003 0.0046 0.7872; 0.4997 0.9954 0.2872; 0.2454 0.2503 0.0372; 0.2546 0.2503 0.4628; 0.4997 0.0046 0.7128; 0.0003 0.9954 0.2128; 0.2546 0.7497 0.5372; 0.2454 0.7497 0.9628; 0.5003 0.5046 0.7872; 0.7546 0.2497 0.5372; 0.7454 0.7503 0.0372; 0.7546 0.7503 0.4628; 0.7454 0.2497 0.9628; 0.5003 0.4954 0.2128"}}, "run_times": ["a search with the learned potential PET-MAD, 2 runs (24 atoms): 60 to 103 s each on 16 vCPUs (AMD EPYC).", "PBEsol relaxation in VASP, 4 runs (24 atoms): 115 to 194 s each on 16 vCPUs (AMD EPYC, Intel Xeon).", "PBEsol forces on displaced atoms in VASP, 2 runs (24 atoms): 491 to 558 s each on 16 vCPUs (AMD EPYC, Intel Xeon).", "r²SCAN+rVV10 relaxation in VASP, 2 runs (24 atoms): 559 to 640 s each on 16 vCPUs (AMD EPYC, Intel Xeon).", "PBEsol permittivity and Born charges by perturbation theory in VASP, 3 runs (24 atoms): 487 to 895 s each on 16 vCPUs (AMD EPYC, Intel Xeon).", "r²SCAN+rVV10 forces on displaced atoms in VASP, 2 runs (24 atoms): 898 to 1,132 s each on 16 vCPUs (AMD EPYC, Intel Xeon).", "r²SCAN+rVV10 relaxation under constant forces in VASP (24 atoms): 844 s on 16 vCPUs (AMD EPYC).", "r²SCAN+rVV10 levels on a fine mesh in VASP (24 atoms): 334 s on 16 vCPUs (Intel Xeon).", "PBEsol relaxation under constant forces in VASP (24 atoms): 128 s on 16 vCPUs (AMD EPYC).", "PBEsol levels on a fine mesh in VASP, 3 runs (24 atoms): 233 to 338 s each on 16 vCPUs (AMD EPYC).", "LDA relaxation in VASP, 2 runs (24 atoms): 190 to 462 s each on 16 vCPUs (AMD EPYC, Intel Xeon).", "LDA forces on displaced atoms in VASP, 3 runs (24 atoms): 137 to 302 s each on 16 vCPUs (AMD EPYC, Intel Xeon).", "LDA permittivity and Born charges by perturbation theory in VASP (24 atoms): 477 s on 16 vCPUs (AMD EPYC).", "LDA relaxation under constant forces in VASP (24 atoms): 194 s on 16 vCPUs (AMD EPYC).", "LDA levels on a fine mesh in VASP (24 atoms): 240 s on 16 vCPUs (AMD EPYC).", "HSE06 single point in VASP, 2 runs (24 atoms): 478 to 485 s each on 32 vCPUs (AMD EPYC).", "dielectric-dependent hybrid single point in VASP (24 atoms): 461 s on 32 vCPUs (AMD EPYC)."]}